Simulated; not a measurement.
{"formula": "Mn2P4O13", "space_group": "P2_1/c", "property": "band gap", "method": {"name": "HSE06, without phonons or spin–orbit coupling", "program": "dft", "known_error": "In our tests on 44 magnetic insulators of 3d metals, HSE06 missed the measured gap, mostly an edge of absorption, by 0.7 eV on average, and was usually too wide."}, "notes": ["Whether the gap is direct is judged in the zone of the magnetic cell, which is twice as large as the crystal's primitive cell and folds its bands.", "Excitations within a partly filled d shell can absorb light far below this gap.", "The remaining notes are on the crystal's structure and ground state.", "r²SCAN+U can choose the wrong magnetic order, or give one to a crystal that really has none."], "caution": "The crystal's structure or ground state is in some doubt; see the notes after the results.", "structure": {"cell": {"a": 8.396, "b": 8.876, "c": 13.263, "beta": 108.61}, "sites": [["Mn", "4e", 0.033, 0.0063, 0.2194], ["Mn", "4e", 0.4398, 0.5035, 0.7299], ["P", "4e", 0.1623, 0.7353, 0.9272], ["P", "4e", 0.2343, 0.699, 0.1586], ["P", "4e", 0.2685, 0.2234, 0.843], ["P", "4e", 0.479, 0.2516, 0.0682], ["O", "4e", 0.0486, 0.6298, 0.4055], ["O", "4e", 0.1258, 0.6109, 0.8481], ["O", "4e", 0.1121, 0.1493, 0.8541], ["O", "4e", 0.1274, 0.6226, 0.2128], ["O", "4e", 0.1555, 0.6618, 0.0337], ["O", "4e", 0.2259, 0.1392, 0.2681], ["O", "4e", 0.2399, 0.6266, 0.6657], ["O", "4e", 0.3502, 0.703, 0.4527], ["O", "4e", 0.3603, 0.1961, 0.4564], ["O", "4e", 0.3859, 0.1168, 0.8179], ["O", "4e", 0.4145, 0.644, 0.1907], ["O", "4e", 0.4003, 0.1164, 0.1008], ["O", "4e", 0.4845, 0.6126, 0.8624]], "relaxed_in": "r²SCAN+U (U = 1.7 eV on Mn)", "starting_structure": "a calculated one from the Materials Project"}, "values": {"band_gap_eV": 3.39, "gap_type": "direct", "least_direct_gap_eV": 3.39, "sizes_of_the_largest_moments_within_atomic_spheres_μB": {"Mn": 3.33}}, "ground_state": {"method": "r²SCAN+U", "program": "dft", "energy_above_hull_meV_per_atom": 10, "band_gap_eV": 1.76, "magnetic_order": "antiferromagnetic"}, "notes_on_the_results": {"notes": ["The remaining notes are on the crystal's structure and ground state.", "Learned potentials relaxed some other structures of this formula and put them higher, and DFT didn't calculate them, so one may still be lower."]}, "run_times": {"this_property": ["HSE06 single point with band energies (152 atoms, 4 k-points, bands at 1 k-point, spin-polarised): 3.2 min on 32 vCPUs (AMD EPYC)."]}}